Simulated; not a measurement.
{"material": "Zn(0001) on MoSi₂(001) (molybdenum disilicide structure)", "family": "metal films on silicides and a germanide", "design": {"metal": "Zn(0001)", "substrate": "MoSi2(001)"}, "interface": "Zn(0001) on MoSi₂(001) (molybdenum disilicide structure)", "metal_structure": "hcp", "model": "A clean film on a clean face, at 0 K. It is strained to a common cell with at least six of its atoms to a layer, and never to a smaller one or a multiple of that, even where the two lattices match, so it usually meets the face at many different sites. The work of adhesion is the work to part them, or twice the metal's surface energy if that is less. The contact angle follows from it by the Young–Dupré equation.", "method": "r²SCAN+rVV10 with PAW at 450 eV, in the DFT code. The learned potential PET-MAD searched for the face's reconstruction and the film's placing, and DFT relaxed the lowest that it found, with the ceramic's lower half held and the film's outer layers rigid. There is no dipole correction. Each material's crystal and surface energy, and an insulator's band edges, were calculated once beforehand, and aren't among this design's timed runs.", "check_against_measurements": {"summary": "No measurement of wetting was found for these crystals, so the values are unchecked. On insulating oxides and halides, the same method's changes were 0.73 J/m² off, against 0.84 for predicting none.", "properties": {}}, "work_of_adhesion_J_per_m2": 1.15, "work_to_part_J_per_m2": 1.79, "work_to_part_before_sides_relax_J_per_m2": 2.44, "work_to_part_by_PET_MAD_J_per_m2": 1.25, "given_back_as_sides_relax_J_per_m2": {"film": 0.63, "ceramic": 0.03}, "contact_angle_degrees": 0, "metal_surface_energy_J_per_m2": 0.58, "ceramic_surface_energy_mean_of_both_faces_J_per_m2": 2.74, "first_layer_above_highest_ceramic_atom_angstrom": 2.02, "first_layer_to_nearest_ceramic_atom": {"Zn–Si": {"least_angstrom": 2.46, "mean_angstrom": 2.56, "film_atoms": 14, "film_atoms_near_the_least": 14, "near_means_within_angstrom": 0.35}, "Zn–Mo": {"least_angstrom": 2.85, "mean_angstrom": 3.53, "film_atoms": 14, "film_atoms_near_the_least": 7, "near_means_within_angstrom": 0.35}}, "in_the_top_angstrom_of_a_cell_of_the_bare_face": "1 Si", "area_angstrom2": 81.8, "film_principal_strains": [-0.0028, -0.013], "angle_as_laid_between_film_shortest_in_plane_bond_and_face_shortest_repeat_degrees": 15.3, "k_mesh": [6, 2, 1], "crystals": ["MoSi₂ is indexed in I4/mmm, with a = 3.197 Å, c = 7.811 Å, as DFT relaxed it. It started from the Crystallography Open Database's entry 1010282, which PET-MAD relaxed first."], "structure_relaxed_by_PET_MAD": {"cell_angstrom": [[3.197, 3.197, 0.0], [-12.787, 12.787, 0.0], [0.0, 0.0, 30.865]], "elements": ["Si", "Si", "Si", "Si", "Si", "Si", "Si", "Si", "Mo", "Mo", "Mo", "Mo", "Mo", "Mo", "Mo", "Mo", "Si", "Si", "Si", "Si", "Si", "Si", "Si", "Si", "Si", "Si", "Si", "Si", "Si", "Si", "Si", "Si", "Mo", "Mo", "Mo", "Mo", "Mo", "Mo", "Mo", "Mo", "Si", "Si", "Si", "Si", "Si", "Si", "Si", "Si", "Si", "Si", "Si", "Si", "Si", "Si", "Si", "Si", "Mo", "Mo", "Mo", "Mo", "Mo", "Mo", "Mo", "Mo", "Si", "Si", "Si", "Si", "Si", "Si", "Si", "Si", "Zn", "Zn", "Zn", "Zn", "Zn", "Zn", "Zn", "Zn", "Zn", "Zn", "Zn", "Zn", "Zn", "Zn", "Zn", "Zn", "Zn", "Zn", "Zn", "Zn", "Zn", "Zn", "Zn", "Zn", "Zn", "Zn", "Zn", "Zn", "Zn", "Zn", "Zn", "Zn", "Zn", "Zn", "Zn", "Zn", "Zn", "Zn", "Zn", "Zn", "Zn", "Zn", "Zn", "Zn", "Zn", "Zn", "Zn", "Zn", "Zn", "Zn", "Zn", "Zn", "Zn", "Zn", "Zn", "Zn"], "positions_angstrom": [[-7.992, 11.189, 5.5], [-11.188, 11.189, 5.5], [-4.795, 7.992, 5.5], [-7.992, 7.992, 5.5], [-1.598, 4.795, 5.5], [-4.795, 4.795, 5.5], [1.598, 1.599, 5.5], [-1.598, 1.599, 5.5], [-9.59, 9.59, 6.724], [-9.59, 12.787, 6.724], [-6.393, 6.394, 6.724], [-6.393, 9.59, 6.724], [-3.197, 3.197, 6.724], [-3.197, 6.394, 6.724], [0.0, 0.0, 6.724], [0.0, 3.197, 6.724], [-7.992, 11.189, 8.0], [-11.188, 11.189, 8.0], [-4.795, 7.992, 8.0], [-7.992, 7.992, 8.0], [-1.598, 4.795, 8.0], [-4.795, 4.795, 8.0], [1.599, 1.599, 8.0], [-1.598, 1.599, 8.0], [-9.59, 9.59, 9.302], [-9.59, 12.787, 9.302], [-6.393, 6.394, 9.302], [-6.393, 9.59, 9.302], [-3.196, 3.197, 9.302], [-3.196, 6.394, 9.302], [0.0, 0.0, 9.302], [0.0, 3.197, 9.302], [-7.992, 11.189, 10.603], [-11.188, 11.189, 10.603], [-4.795, 7.992, 10.603], [-7.992, 7.992, 10.603], [-1.598, 4.795, 10.603], [-4.795, 4.795, 10.603], [1.598, 1.598, 10.603], [-1.598, 1.598, 10.603], [-9.588, 9.59, 11.889], [-9.591, 12.788, 11.882], [-6.395, 6.395, 11.88], [-6.394, 9.593, 11.886], [-3.197, 3.197, 11.88], [-3.198, 6.394, 11.882], [-0.001, 0.004, 11.889], [0.001, 3.197, 11.886], [-7.985, 11.185, 13.208], [-11.189, 11.188, 13.188], [-4.801, 7.995, 13.184], [-7.989, 7.992, 13.205], [-1.595, 4.789, 13.185], [-4.796, 4.794, 13.183], [1.594, 1.606, 13.208], [-1.6, 1.602, 13.206], [-9.583, 9.59, 14.492], [-9.592, 12.787, 14.461], [-6.389, 6.384, 14.462], [-6.386, 9.588, 14.492], [-3.206, 3.203, 14.463], [-3.199, 6.393, 14.45], [-12.788, 12.795, 14.493], [-0.004, 3.205, 14.492], [-7.987, 11.197, 15.78], [-11.198, 11.178, 15.717], [-4.775, 7.963, 15.734], [-7.979, 7.986, 15.771], [-1.625, 4.815, 15.734], [-4.797, 4.793, 15.735], [-11.18, 14.392, 15.78], [-1.604, 1.61, 15.772], [-1.302, 1.404, 18.452], [1.492, 1.844, 18.439], [-3.081, 3.135, 17.328], [-0.19, 3.432, 17.334], [-4.732, 4.86, 18.364], [-2.237, 5.496, 18.139], [-6.457, 6.512, 17.327], [-4.095, 7.35, 18.136], [-8.18, 8.296, 18.46], [-6.157, 9.41, 17.334], [-9.814, 9.902, 17.348], [-7.764, 11.083, 18.438], [-12.46, 12.563, 17.356], [-9.546, 12.834, 17.341], [-1.272, 2.869, 20.676], [1.234, 3.498, 20.688], [-3.03, 4.678, 20.581], [-0.459, 5.341, 19.977], [-4.909, 6.56, 20.579], [-2.377, 7.213, 20.703], [-6.716, 8.317, 20.68], [-4.245, 9.135, 19.964], [-8.649, 10.19, 20.686], [-6.09, 10.821, 20.69], [-10.408, 11.967, 19.679], [-7.927, 12.709, 20.57], [0.604, 0.939, 20.686], [-9.663, 14.449, 20.566], [-0.893, 1.392, 22.995], [1.619, 2.077, 22.995], [-2.72, 3.218, 22.995], [-0.208, 3.904, 22.995], [-4.547, 5.045, 22.995], [-2.035, 5.73, 22.995], [-6.373, 6.872, 22.995], [-3.862, 7.557, 22.995], [-8.2, 8.698, 22.995], [-5.688, 9.384, 22.995], [-10.027, 10.525, 22.995], [-7.515, 11.21, 22.995], [-11.853, 12.352, 22.995], [-9.342, 13.037, 22.995], [-1.274, 2.838, 25.365], [1.238, 3.523, 25.365], [-3.1, 4.664, 25.365], [-0.589, 5.35, 25.365], [-4.927, 6.491, 25.365], [-2.415, 7.176, 25.365], [-6.754, 8.318, 25.365], [-4.242, 9.003, 25.365], [-8.58, 10.145, 25.365], [-6.069, 10.83, 25.365], [-10.407, 11.971, 25.365], [-7.896, 12.656, 25.365], [0.553, 1.011, 25.365], [-9.722, 14.483, 25.365]]}, "structure_relaxed_by_DFT": {"cell_angstrom": [[3.197, 3.197, 0.0], [-12.787, 12.787, 0.0], [0.0, 0.0, 30.865]], "elements": ["Si", "Si", "Si", "Si", "Si", "Si", "Si", "Si", "Mo", "Mo", "Mo", "Mo", "Mo", "Mo", "Mo", "Mo", "Si", "Si", "Si", "Si", "Si", "Si", "Si", "Si", "Si", "Si", "Si", "Si", "Si", "Si", "Si", "Si", "Mo", "Mo", "Mo", "Mo", "Mo", "Mo", "Mo", "Mo", "Si", "Si", "Si", "Si", "Si", "Si", "Si", "Si", "Si", "Si", "Si", "Si", "Si", "Si", "Si", "Si", "Mo", "Mo", "Mo", "Mo", "Mo", "Mo", "Mo", "Mo", "Si", "Si", "Si", "Si", "Si", "Si", "Si", "Si", "Zn", "Zn", "Zn", "Zn", "Zn", "Zn", "Zn", "Zn", "Zn", "Zn", "Zn", "Zn", "Zn", "Zn", "Zn", "Zn", "Zn", "Zn", "Zn", "Zn", "Zn", "Zn", "Zn", "Zn", "Zn", "Zn", "Zn", "Zn", "Zn", "Zn", "Zn", "Zn", "Zn", "Zn", "Zn", "Zn", "Zn", "Zn", "Zn", "Zn", "Zn", "Zn", "Zn", "Zn", "Zn", "Zn", "Zn", "Zn", "Zn", "Zn", "Zn", "Zn", "Zn", "Zn", "Zn", "Zn"], "positions_angstrom": [[-7.992, 11.189, 5.5], [-11.188, 11.189, 5.5], [-4.795, 7.992, 5.5], [-7.992, 7.992, 5.5], [-1.598, 4.795, 5.5], [-4.795, 4.795, 5.5], [1.598, 1.599, 5.5], [-1.598, 1.599, 5.5], [-9.59, 9.59, 6.724], [-9.59, 12.787, 6.724], [-6.393, 6.394, 6.724], [-6.393, 9.59, 6.724], [-3.197, 3.197, 6.724], [-3.197, 6.394, 6.724], [0.0, 0.0, 6.724], [0.0, 3.197, 6.724], [-7.992, 11.189, 8.0], [-11.188, 11.189, 8.0], [-4.795, 7.992, 8.0], [-7.992, 7.992, 8.0], [-1.598, 4.795, 8.0], [-4.795, 4.795, 8.0], [1.599, 1.599, 8.0], [-1.598, 1.599, 8.0], [-9.59, 9.59, 9.302], [-9.59, 12.787, 9.302], [-6.393, 6.394, 9.302], [-6.393, 9.59, 9.302], [-3.196, 3.197, 9.302], [-3.196, 6.394, 9.302], [0.0, 0.0, 9.302], [0.0, 3.197, 9.302], [-7.992, 11.189, 10.603], [-11.188, 11.189, 10.603], [-4.795, 7.992, 10.603], [-7.992, 7.992, 10.603], [-1.598, 4.795, 10.603], [-4.795, 4.795, 10.603], [1.598, 1.598, 10.603], [-1.598, 1.598, 10.603], [-9.585, 9.591, 11.908], [-9.588, 12.788, 11.902], [-6.391, 6.395, 11.902], [-6.391, 9.593, 11.909], [-3.194, 3.199, 11.902], [-3.193, 6.397, 11.907], [0.001, 0.005, 11.908], [0.003, 3.199, 11.909], [-7.98, 11.192, 13.227], [-11.184, 11.193, 13.21], [-4.792, 7.999, 13.213], [-7.982, 7.996, 13.228], [-1.591, 4.798, 13.213], [-4.787, 4.803, 13.213], [1.603, 1.61, 13.227], [-1.594, 1.608, 13.228], [-9.58, 9.601, 14.517], [-9.585, 12.792, 14.482], [-6.385, 6.398, 14.491], [-6.373, 9.586, 14.526], [-3.191, 3.206, 14.491], [-3.187, 6.403, 14.479], [-12.776, 12.797, 14.517], [-0.004, 3.217, 14.526], [-7.962, 11.198, 15.79], [-11.194, 11.184, 15.719], [-4.749, 7.953, 15.748], [-7.987, 8.013, 15.795], [-1.636, 4.842, 15.749], [-4.777, 4.814, 15.779], [-11.178, 14.416, 15.79], [-1.577, 1.603, 15.795], [-1.297, 1.369, 18.358], [1.459, 1.853, 18.336], [-3.054, 3.148, 17.349], [-0.231, 3.491, 17.349], [-4.712, 4.871, 18.264], [-2.179, 5.49, 18.169], [-6.439, 6.533, 17.35], [-4.086, 7.397, 18.156], [-8.218, 8.291, 18.36], [-6.097, 9.358, 17.35], [-9.846, 9.955, 17.366], [-7.737, 11.048, 18.336], [-12.417, 12.527, 17.37], [-9.496, 12.882, 17.334], [-1.337, 2.77, 20.481], [1.158, 3.376, 20.493], [-3.164, 4.554, 20.438], [-0.599, 5.244, 20.268], [-5.038, 6.432, 20.433], [-2.516, 7.082, 20.453], [-6.819, 8.256, 20.485], [-4.348, 9.001, 20.229], [-8.77, 10.086, 20.462], [-6.214, 10.75, 20.495], [-10.481, 11.898, 19.615], [-8.03, 12.623, 20.423], [0.494, 0.821, 20.462], [-9.756, 14.347, 20.43], [-0.982, 1.302, 22.761], [1.53, 1.987, 22.761], [-2.809, 3.128, 22.761], [-0.297, 3.813, 22.761], [-4.636, 4.955, 22.761], [-2.124, 5.64, 22.761], [-6.462, 6.782, 22.761], [-3.95, 7.467, 22.761], [-8.289, 8.608, 22.761], [-5.777, 9.293, 22.761], [-10.116, 10.435, 22.761], [-7.604, 11.12, 22.761], [-11.942, 12.262, 22.761], [-9.431, 12.947, 22.761], [-1.363, 2.748, 25.131], [1.149, 3.433, 25.131], [-3.189, 4.574, 25.131], [-0.678, 5.26, 25.131], [-5.016, 6.401, 25.131], [-2.504, 7.086, 25.131], [-6.843, 8.228, 25.131], [-4.331, 8.913, 25.131], [-8.67, 10.054, 25.131], [-6.158, 10.74, 25.131], [-10.496, 11.881, 25.131], [-7.984, 12.566, 25.131], [0.464, 0.921, 25.131], [-9.811, 14.393, 25.131]]}, "work_of_adhesion_is_capped": "The calculated work to part is larger than the metal's own work of cohesion, so the work of adhesion is the latter. The work to part is the interface's, and a margin of under about 0.1 J/m² doesn't settle which would break first.", "run_times": ["search of a film's placings with PET-MAD (128 atoms): 99 s on 16 vCPUs (Intel Xeon).", "r²SCAN+rVV10 relaxation of a slab, 5 runs (56 to 128 atoms): 83 to 964 s each on 16 vCPUs (AMD EPYC, Intel Xeon)."]}